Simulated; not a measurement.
{"formula": "RbCa2Ta3O10", "space_group": "P4/mmm", "property": "lattice thermal conductivity", "of": {"temperature_K": 300}, "method": {"name": "harmonic phonons by finite displacements in r²SCAN", "program": "Our DFT code for the forces and phonopy 4.13 for the interpolation, with our own scripts for the force constants and sums", "known_error": "In our tests of r²SCAN, 11 of 136 crystals with a measured structure had an imaginary mode, and in 7 crystals whose lowest mode was at 20i to 73i cm⁻¹, VASP's lay within 9 cm⁻¹ of it."}, "notes": ["The values leave out spin–orbit coupling.", "The remaining notes are on the crystal's structure and ground state.", "The gap in r²SCAN is typically 20 to 30% too narrow, by our tests."], "caution": "Some of these results are doubtful; see the notes after them.", "structure": {"cell": {"a": 3.902, "c": 15.117}, "sites": [["Rb", "1a", 0, 0, 0], ["Ca", "2g", 0, 0, 0.3501], ["Ta", "1d", 0.5, 0.5, 0.5], ["Ta", "2h", 0.5, 0.5, 0.219], ["O", "2e", 0, 0.5, 0.5], ["O", "2h", 0.5, 0.5, 0.1014], ["O", "2h", 0.5, 0.5, 0.371], ["O", "4i", 0, 0.5, 0.2472]], "relaxed_in": "r²SCAN", "starting_structure": "a measured one from the Crystallography Open Database"}, "values": {"conductivity_W_per_m_K": null}, "ground_state": {"method": "r²SCAN", "program": "our DFT code", "energy_above_hull_meV_per_atom": 38, "magnetic_order": "none"}, "notes_on_the_results": {"notes": ["No conductivity was calculated, since the Boltzmann equation needs every phonon to be real.", "There are imaginary modes at 8 of the 8 wavevectors that were calculated. The lowest calculated mode is 224i cm⁻¹ at A. It has 100% of its kinetic energy on O, and moves the atoms mostly perpendicular to c. O moves furthest. So the crystal would distort at 0 K, unless zero-point motion prevents it. Heat can make such a structure stable, which harmonic phonons can't show."]}, "run_times": {"this_property": ["Our DFT code, r²SCAN single point (16 atoms, 128 k-points): 17 s on 4 vCPUs (AMD EPYC).", "Our DFT code, r²SCAN single point, 66 runs: from 8 s (16 atoms, 128 k-points) to 60 s (64 atoms, 32 k-points) on 16 vCPUs, summing to 29 min.", "Our DFT code, r²SCAN DFPT permittivity and Born charges with their ground state (16 atoms, 36 k-points, further k-points of its own for the field's response): 13 s on 16 vCPUs (AMD EPYC).", "phonopy, phonon spectrum and thermal properties from given force constants (16 atoms): 3 s on 4 vCPUs (AMD EPYC).", "phonopy, phonon density of states from given force constants (16 atoms): 2 s on 4 vCPUs (AMD EPYC).", "Together these used 7.7 vCPU-hours."]}}